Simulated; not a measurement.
{"material": "BiAl₀.₅Sc₀.₅O₃/SrSn₀.₇₅Ti₀.₂₅O₃ on SrSn₀.₇₅Ti₀.₂₅O₃(001)", "family": "junctions of perovskite oxides", "design": {"substrate": "SrSn0.75Ti0.25O3", "face": "001", "first": "BiAl0.5Sc0.5O3", "second": "SrSn0.75Ti0.25O3"}, "junction": "BiAl₀.₅Sc₀.₅O₃/SrSn₀.₇₅Ti₀.₂₅O₃ on SrSn₀.₇₅Ti₀.₂₅O₃(001)", "structure": "perovskite", "substrate": "SrSn₀.₇₅Ti₀.₂₅O₃", "face": "(001)", "method": {"program": "dft", "version": "0.2.0 for most permittivities and relaxations of superlattices", "settings": "PAW at 520 eV. Each layer is relaxed in r²SCAN as a strained bulk crystal. Its band edges are those of a dielectric-dependent hybrid, which is PBE0 with its share of exact exchange set once to the inverse of the layer's electronic permittivity in r²SCAN. r²SCAN adds the shifts from a finer k-mesh and from spin–orbit coupling. The potentials at the atoms of an r²SCAN superlattice line up the two layers, whose middles are held while the interfaces relax, and the barriers are the mean of its two interfaces'."}, "check_against_measurements": {"summary": "The barrier for holes was compared with five measured junctions (Schafranek et al., 2011; Treske et al., 2015; Baniecki et al., 2017; Kim et al., 2019; Hoffmann et al., 2026), which are too few for a verdict. Two of the five are photoemission values that their authors think 0.3 and 0.4 eV too small, and two more junctions were left out since laboratories disagree. Its mean error was 0.58 eV in a value, more than the measured values' mean size of 0.34 eV, and 0.43 eV in a change between two junctions, which beats predicting no change (0.73 eV) only through one of the five. Two barriers calculated as 1.1 eV were measured as 0.16 and 0.30 eV, and one calculated as −0.54 eV as 0.15 eV. HSE06, which hadn't been chosen beforehand, did better on the same five, with 0.37 eV in a value and 0.16 eV in a change. The barrier for electrons did worse than predicting no change, with a mean error of 1.2 eV on six junctions, whose values were derived from valence offsets and gaps, or from tunnelling fits that their authors call underestimates (Kim et al., 2017 and 2019; Cho et al., 2021). Alloys and the gaps are unchecked.", "properties": {"barrier for holes": {"bar": "missed, with too few cases, an error in a change of 0.43 eV, against a bar of 0.35 and 0.73 for predicting no change, and an error in a value of 0.58 eV, against a bar of 0.17", "least_change_taken_as_resolved": "0.75 eV"}}, "failed": {"barrier for electrons": "an error in a change of 0.83 eV, against a bar of 0.13 and 0.27 for predicting no change"}}, "warnings": "An alloy is one small ordered cell, the interfaces are undoped, and the atoms don't vibrate. Whether a layer could be grown, or would relax its strain, separate or take another structure, is untested. Each bulk layer keeps a centre of inversion, so a ferroelectric is calculated unpolarised. The superlattice's free planes can polarise. In five junctions with a titanate, barring their moves in the plane changed the r²SCAN line-up by up to 0.05 eV. Relaxed in the DFT code's r²SCAN, eleven alloys' lattice constants lay from 0.1% below to 0.8% above the interpolated ones, so an alloy's strains can be out by that much. Two B cations in equal amounts are in rock-salt order, whose gap may be far from a random alloy's. The layers share an AO plane at one interface and a BO₂ plane at the other, and the barriers are the mean of the two. Those planes leave no charge even where the cations' valences differ, so any electron gas is left out.", "definitions": "The barrier for electrons is the second layer's conduction edge less the first's, and that for holes is the first's valence edge less the second's. Of the four methods, the last is the result, and the only one that the check against measurements speaks of. The substrate only sets the lattice in the plane. Strain is positive under tension, against a lattice that in an alloy is interpolated linearly between calculated ones.", "barriers_from_the_first_layer_into_the_second_eV": {"r²SCAN": {"electrons": 0.217, "holes": 0.291}, "HSE06": {"electrons": 0.265, "holes": 0.557}, "dielectric-dependent hybrid": {"electrons": 0.415, "holes": 0.848}, "that hybrid with spin–orbit coupling": {"electrons": 0.831, "holes": 0.814}}, "calculated_alignment": "straddling (type I)", "layers": [{"material": "BiAl₀.₅Sc₀.₅O₃", "is_an_ordered_model_of_an_alloy": true, "strains_along_the_cell_vectors_in_the_plane_percent": [2.72, 2.72], "principal_strains_in_the_plane_percent": [2.72, 2.72], "strain_along_the_growth_percent": -0.51, "mean_bonds_A": {"Al–O": 1.939, "Sc–O": 2.129}, "mean_B_O_B_angles_degrees": {"in the plane": 155.5, "across the plane": 153.5}, "electronic_permittivity_r2scan": 5.6, "share_of_exact_exchange": 0.178, "orbitals_of_the_edges_r2scan": {"valence": {"O 2p": 0.829, "Al 3p": 0.007, "Sc 3d": 0.01, "Bi 6s": 0.117, "Bi 6p": 0.029}, "conduction": {"O 2s": 0.128, "O 2p": 0.101, "Sc 4s": 0.013, "Sc 3d": 0.159, "Bi 6s": 0.013, "Bi 6p": 0.585}}, "gap_eV": {"r²SCAN": 3.065, "HSE06": 3.729, "dielectric-dependent hybrid": 3.894, "that hybrid with spin–orbit coupling": 3.515}, "structure_before_relaxing_A": {"symbols": ["O", "O", "O", "O", "O", "O", "O", "O", "O", "O", "O", "O", "Al", "Sc", "Sc", "Al", "Bi", "Bi", "Bi", "Bi"], "cell": [[5.673, 0.0, 0.0], [0.0, 5.673, 0.0], [0.0, 0.0, 7.686418]], "positions": [[1.276425, 1.560075, -0.192153], [4.112925, 1.276425, 0.192153], [1.560075, 4.396575, -0.192153], [4.396575, 4.112925, 0.192153], [0.283661, 0.0, 1.921604], [2.552839, 2.8365, 1.921604], [1.560075, 1.276425, 4.035362], [4.396575, 1.560075, 3.651056], [1.276425, 4.112925, 4.035362], [4.112925, 4.396575, 3.651056], [-0.283661, 0.0, 5.764813], [3.120161, 2.8365, 5.764813], [0.0, 0.0, 0.0], [2.8365, 2.8365, 0.0], [0.0, 0.0, 3.843209], [2.8365, 2.8365, 3.843209], [2.8365, 0.0, 1.921604], [0.0, 2.8365, 1.921604], [2.8365, 0.0, 5.764813], [0.0, 2.8365, 5.764813]]}, "structure_after_relaxing_A": {"symbols": ["O", "O", "O", "O", "O", "O", "O", "O", "O", "O", "O", "O", "Al", "Sc", "Sc", "Al", "Bi", "Bi", "Bi", "Bi"], "cell": [[5.673, 0.0, 0.0], [0.0, 5.673, 0.0], [-0.003723, -0.320607, 7.771369]], "positions": [[1.067737, 1.325465, 7.574382], [4.199297, 1.22194, 0.376096], [1.46998, 4.130453, 7.395273], [4.60154, 4.026928, 0.196987], [0.412257, 0.119224, 1.843402], [2.422381, 2.556973, 2.042282], [1.763178, 1.030125, 4.082672], [4.308342, 1.454257, 3.509589], [1.360935, 3.898136, 4.26178], [3.906099, 4.322268, 3.688697], [5.25702, -0.439831, 5.927967], [3.246896, 2.79542, 5.729087], [-0.0, -0.0, -0.0], [2.8365, 2.8365, -0.0], [-0.001861, -0.160304, 3.885684], [2.834639, 2.676196, 3.885684], [2.837248, 0.235985, 2.14195], [-0.00261, 2.440211, 1.743734], [2.832029, -0.556592, 5.629419], [-0.001113, 2.912182, 6.027634]]}}, {"material": "SrSn₀.₇₅Ti₀.₂₅O₃", "is_an_ordered_model_of_an_alloy": true, "strains_along_the_cell_vectors_in_the_plane_percent": [0.0, 0.0], "principal_strains_in_the_plane_percent": [0.0, 0.0], "strain_along_the_growth_percent": 0.07, "mean_bonds_A": {"Sn–O": 2.052, "Ti–O": 1.974}, "mean_B_O_B_angles_degrees": {"in the plane": 161.7, "across the plane": 162.0}, "electronic_permittivity_r2scan": 4.24, "share_of_exact_exchange": 0.236, "orbitals_of_the_edges_r2scan": {"valence": {"O 2p": 0.994}, "conduction": {"O 2s": 0.178, "O 2p": 0.18, "Sn 5s": 0.344, "Ti 4s": 0.014, "Ti 3d": 0.201, "Sr 4s": 0.006, "Sr 5s": 0.074}}, "gap_eV": {"r²SCAN": 3.573, "HSE06": 4.551, "dielectric-dependent hybrid": 5.157, "that hybrid with spin–orbit coupling": 5.16}, "structure_before_relaxing_A": {"symbols": ["O", "O", "O", "O", "O", "O", "O", "O", "O", "O", "O", "O", "Sn", "Sn", "Sn", "Ti", "Sr", "Sr", "Sr", "Sr"], "cell": [[5.673, 0.0, 0.0], [0.0, 5.673, 0.0], [0.0, 0.0, 8.023]], "positions": [[1.276425, 1.560075, -0.200571], [4.112925, 1.276425, 0.200571], [1.560075, 4.396575, -0.200571], [4.396575, 4.112925, 0.200571], [0.283656, 0.0, 2.00575], [2.552844, 2.8365, 2.00575], [1.276425, 1.560075, 4.212071], [4.112925, 1.276425, 3.810929], [1.560075, 4.396575, 4.212071], [4.396575, 4.112925, 3.810929], [-0.283656, 0.0, 6.01725], [3.120156, 2.8365, 6.01725], [0.0, 0.0, 0.0], [2.8365, 2.8365, 0.0], [0.0, 0.0, 4.0115], [2.8365, 2.8365, 4.0115], [2.8365, 0.0, 2.00575], [0.0, 2.8365, 2.00575], [2.8365, 0.0, 6.01725], [0.0, 2.8365, 6.01725]]}, "structure_after_relaxing_A": {"symbols": ["O", "O", "O", "O", "O", "O", "O", "O", "O", "O", "O", "O", "Sn", "Sn", "Sn", "Ti", "Sr", "Sr", "Sr", "Sr"], "cell": [[5.673, 0.0, 0.0], [0.0, 5.673, 0.0], [0.005775, -0.037057, 8.0289]], "positions": [[1.192983, 1.612816, 7.779162], [4.022588, 1.187506, 0.23332], [1.656188, 4.448437, 7.79558], [4.485792, 4.023127, 0.249738], [0.336504, 0.047063, 2.013648], [2.544566, 2.859009, 2.063473], [1.381059, 1.503871, 4.23437], [4.153185, 1.359625, 3.802126], [1.52559, 4.276318, 4.226774], [4.297717, 4.132071, 3.794529], [5.342272, -0.08412, 6.015252], [3.13421, 2.776934, 5.965427], [-0.0, -0.0, -0.0], [2.8365, 2.8365, -0.0], [0.002888, -0.018529, 4.01445], [2.839388, 2.817971, 4.01445], [2.859737, -0.113715, 2.058189], [-0.00646, 2.731775, 2.06118], [2.819038, 0.076658, 5.970711], [0.012235, 2.904167, 5.96772]]}}], "superlattice": {"thicknesses_A": {"BiAl₀.₅Sc₀.₅O₃": 21.4, "SrSn₀.₇₅Ti₀.₂₅O₃": 26.1}, "atoms_held": [1, 3, 6, 8, 11, 14, 17, 20, 23, 26, 29, 31, 34, 36, 39, 42, 45, 48, 51, 53, 56, 59, 63, 66, 70, 73, 76, 79, 82, 85, 89, 92, 95, 98, 102, 105, 108, 111, 115, 118], "structure_before_relaxing_A": {"symbols": ["O", "O", "O", "O", "O", "O", "O", "O", "O", "O", "O", "O", "O", "O", "O", "O", "O", "O", "O", "O", "O", "O", "O", "O", "O", "O", "O", "O", "O", "O", "O", "O", "O", "Al", "Al", "Al", "Sc", "Sc", "Sc", "Sc", "Sc", "Al", "Al", "Al", "Bi", "Bi", "Bi", "Bi", "Bi", "Bi", "Bi", "Bi", "Bi", "Bi", "Bi", "O", "O", "O", "O", "O", "O", "O", "O", "O", "O", "O", "O", "O", "O", "O", "O", "O", "O", "O", "O", "O", "O", "O", "O", "O", "O", "O", "O", "O", "O", "O", "O", "O", "O", "O", "O", "O", "O", "O", "Sn", "Sn", "Sn", "Sn", "Sn", "Sn", "Sn", "Sn", "Sn", "Sn", "Ti", "Ti", "Ti", "Sr", "Sr", "Sr", "Sr", "Sr", "Sr", "Sr", "Sr", "Sr", "Sr", "Sr", "Sr", "Sr"], "cell": [[5.673, 0.0, 0.0], [0.0, 5.673, 0.0], [0.00853, -1.002104, 47.46519]], "positions": [[1.07999, 0.643968, 47.268203], [1.067737, 1.325465, 7.574382], [1.064014, 1.004858, 15.345751], [4.195574, 0.901333, 8.147465], [4.191851, 0.580726, 15.918834], [1.482233, 3.448956, 47.089094], [1.46998, 4.130453, 7.395273], [1.466257, 3.809846, 15.166642], [4.597817, 3.706321, 7.968356], [4.594094, 3.385714, 15.739725], [0.412257, 0.119224, 1.843402], [0.408534, -0.201383, 9.614771], [0.404811, 5.15101, 17.38614], [2.422381, 2.556973, 2.042282], [2.418658, 2.236366, 9.813651], [2.414935, 1.915759, 17.58502], [1.763178, 1.030125, 4.082672], [1.759455, 0.709518, 11.854041], [1.755732, 0.388911, 19.62541], [4.308342, 1.454257, 3.509589], [4.304619, 1.13365, 11.280958], [4.300896, 0.813043, 19.052327], [1.360935, 3.898136, 4.26178], [1.357212, 3.577529, 12.033149], [1.353489, 3.256922, 19.804518], [3.906099, 4.322268, 3.688697], [3.902376, 4.001661, 11.460066], [3.898653, 3.681054, 19.231435], [5.25702, 5.233169, 5.927967], [5.253297, 4.912562, 13.699336], [3.246896, 2.79542, 5.729087], [3.243173, 2.474813, 13.500456], [3.23945, 2.154206, 21.271825], [-0.0, 0.0, 0.0], [5.669277, 5.352393, 7.771369], [5.665554, 5.031786, 15.542738], [2.832777, 2.515893, 7.771369], [2.829054, 2.195286, 15.542738], [5.671139, 5.512696, 3.885684], [5.667416, 5.192089, 11.657053], [5.663693, 4.871482, 19.428422], [2.834639, 2.676196, 3.885684], [2.830916, 2.355589, 11.657053], [2.827193, 2.034982, 19.428422], [2.837248, 0.235985, 2.14195], [2.833525, -0.084622, 9.913319], [2.829802, 5.267771, 17.684688], [5.67039, 2.440211, 1.743734], [5.666667, 2.119604, 9.515103], [5.662944, 1.798997, 17.286472], [2.832029, 5.116408, 5.629419], [2.828306, 4.795801, 13.400788], [5.671887, 2.912182, 6.027634], [5.668164, 2.591575, 13.799003], [5.664441, 2.270968, 21.570372], [1.178413, 0.75894, 23.128752], [1.184188, 0.721883, 31.157652], [1.189963, 0.684826, 39.186552], [4.013793, 0.296573, 23.61181], [4.019568, 0.259516, 31.64071], [4.025343, 0.222459, 39.66961], [4.022588, 1.187506, 0.23332], [1.641618, 3.594561, 23.14517], [1.647393, 3.557504, 31.17407], [1.653168, 3.520447, 39.20297], [4.476997, 3.132194, 23.628228], [4.482772, 3.095137, 31.657128], [4.488547, 3.05808, 39.686028], [4.485792, 4.023127, 0.249738], [0.327709, 4.82913, 25.392138], [0.333484, 4.792073, 33.421038], [0.339259, 4.755016, 41.449938], [2.535771, 1.968076, 25.441963], [2.541546, 1.931019, 33.470863], [2.547321, 1.893962, 41.499763], [1.372264, 0.612938, 27.61286], [1.378039, 0.575881, 35.64176], [1.383814, 0.538824, 43.67066], [4.14439, 0.468692, 27.180616], [4.150165, 0.431635, 35.209516], [4.15594, 0.394578, 43.238416], [1.516795, 3.385385, 27.605264], [1.52257, 3.348328, 35.634164], [1.528345, 3.311271, 43.663064], [4.288922, 3.241138, 27.173019], [4.294697, 3.204081, 35.201919], [4.300472, 3.167024, 43.230819], [5.327702, 4.735004, 21.364842], [5.333477, 4.697947, 29.393742], [5.339252, 4.66089, 37.422642], [5.345027, 4.623833, 45.451542], [3.125415, 1.886001, 29.343917], [3.13119, 1.848944, 37.372817], [3.136965, 1.811887, 45.401717], [5.664205, 4.782067, 23.37849], [5.66998, 4.74501, 31.40739], [5.675755, 4.707953, 39.43629], [2.827705, 1.945567, 23.37849], [2.83348, 1.90851, 31.40739], [2.839255, 1.871453, 39.43629], [2.8365, 2.8365, 0.0], [5.667093, 4.763538, 27.39294], [5.672868, 4.726481, 35.42184], [5.678643, 4.689424, 43.45074], [2.830593, 1.927038, 27.39294], [2.836368, 1.889981, 35.42184], [2.842143, 1.852924, 43.45074], [2.850942, 4.668352, 25.436679], [2.856717, 4.631295, 33.465579], [2.862492, 4.594238, 41.494479], [5.657745, 1.840842, 25.43967], [5.66352, 1.803785, 33.46857], [5.669295, 1.766728, 41.49747], [2.804468, 4.895782, 21.320301], [2.810243, 4.858725, 29.349201], [2.816018, 4.821668, 37.378101], [2.821793, -0.888389, 45.407001], [5.67644, 2.013234, 29.34621], [0.009215, 1.976177, 37.37511], [0.01499, 1.93912, 45.40401]]}, "structure_after_relaxing_A": {"symbols": ["O", "O", "O", "O", "O", "O", "O", "O", "O", "O", "O", "O", "O", "O", "O", "O", "O", "O", "O", "O", "O", "O", "O", "O", "O", "O", "O", "O", "O", "O", "O", "O", "O", "Al", "Al", "Al", "Sc", "Sc", "Sc", "Sc", "Sc", "Al", "Al", "Al", "Bi", "Bi", "Bi", "Bi", "Bi", "Bi", "Bi", "Bi", "Bi", "Bi", "Bi", "O", "O", "O", "O", "O", "O", "O", "O", "O", "O", "O", "O", "O", "O", "O", "O", "O", "O", "O", "O", "O", "O", "O", "O", "O", "O", "O", "O", "O", "O", "O", "O", "O", "O", "O", "O", "O", "O", "O", "Sn", "Sn", "Sn", "Sn", "Sn", "Sn", "Sn", "Sn", "Sn", "Sn", "Ti", "Ti", "Ti", "Sr", "Sr", "Sr", "Sr", "Sr", "Sr", "Sr", "Sr", "Sr", "Sr", "Sr", "Sr", "Sr"], "cell": [[5.673, 0.0, 0.0], [0.0, 5.673, 0.0], [0.00853, -1.002104, 47.46519]], "positions": [[1.16701, 0.607718, 47.262817], [1.067737, 1.325465, 7.574382], [1.047146, 1.024289, 15.324694], [4.195574, 0.901333, 8.147465], [4.158025, 0.546589, 15.928081], [1.5719, 3.464262, 47.181211], [1.46998, 4.130453, 7.395273], [1.477697, 3.820542, 15.156451], [4.597817, 3.706321, 7.968356], [4.619183, 3.349558, 15.748381], [0.350447, 0.108158, 1.796887], [0.408534, -0.201383, 9.614771], [0.425239, 5.151023, 17.333555], [2.43582, 2.584198, 1.985984], [2.418658, 2.236366, 9.813651], [2.478048, 1.8802, 17.561149], [1.752033, 1.05323, 4.01802], [1.759455, 0.709518, 11.854041], [1.602501, 0.55094, 19.583353], [4.299387, 1.466537, 3.47593], [4.304619, 1.13365, 11.280958], [4.216687, 0.621025, 19.126472], [1.357993, 3.909351, 4.237413], [1.357212, 3.577529, 12.033149], [1.474304, 3.345274, 19.673254], [3.885671, 4.342737, 3.663408], [3.902376, 4.001661, 11.460066], [4.302684, 3.250844, 19.300575], [5.252641, 5.228168, 5.913634], [5.253297, 4.912562, 13.699336], [3.243906, 2.810603, 5.710605], [3.243173, 2.474813, 13.500456], [3.239046, 1.979964, 21.344302], [0.054052, -0.128246, -0.080048], [5.669277, 5.352393, 7.771369], [5.668043, 5.047395, 15.527984], [2.832777, 2.515893, 7.771369], [2.80619, 2.198172, 15.522987], [5.658855, 5.530757, 3.847283], [5.667416, 5.192089, 11.657053], [5.736923, 4.852363, 19.347732], [2.840476, 2.681611, 3.855942], [2.830916, 2.355589, 11.657053], [2.793971, 2.072671, 19.468746], [2.825944, 0.211388, 2.104524], [2.833525, -0.084622, 9.913319], [2.782264, 5.334915, 17.67447], [5.660967, 2.40927, 1.642901], [5.666667, 2.119604, 9.515103], [5.601758, 1.831835, 17.319382], [2.824609, 5.113616, 5.605544], [2.828306, 4.795801, 13.400788], [5.673742, 2.926199, 6.013067], [5.668164, 2.591575, 13.799003], [5.478539, 2.354549, 21.107392], [1.191111, 0.768538, 23.083826], [1.184188, 0.721883, 31.157652], [1.181295, 0.688208, 39.213837], [4.005157, 0.290297, 23.623735], [4.019568, 0.259516, 31.64071], [4.016537, 0.21103, 39.683897], [4.174781, 1.258505, 0.295387], [1.682346, 3.633872, 23.221024], [1.647393, 3.557504, 31.17407], [1.659753, 3.523438, 39.217111], [4.501529, 3.127504, 23.644061], [4.482772, 3.095137, 31.657128], [4.495966, 3.042572, 39.689871], [4.52523, 4.053962, 0.172332], [0.334323, 4.869725, 25.412147], [0.333484, 4.792073, 33.421038], [0.319937, 4.723928, 41.487526], [2.540185, 1.953227, 25.456747], [2.541546, 1.931019, 33.470863], [2.562133, 1.895755, 41.518203], [1.381219, 0.615686, 27.636106], [1.378039, 0.575881, 35.64176], [1.398849, 0.519555, 43.670094], [4.153389, 0.480761, 27.202543], [4.150165, 0.431635, 35.209516], [4.167083, 0.388187, 43.265526], [1.51817, 3.390169, 27.606256], [1.52257, 3.348328, 35.634164], [1.533004, 3.292815, 43.699854], [4.292499, 3.251624, 27.173923], [4.294697, 3.204081, 35.201919], [4.29736, 3.160206, 43.294349], [5.344108, 4.565178, 21.407176], [5.33289, 4.69448, 29.400384], [5.339252, 4.66089, 37.422642], [5.382494, 4.659906, 45.549008], [3.130248, 1.898326, 29.35064], [3.13119, 1.848944, 37.372817], [3.134699, 1.749754, 45.418415], [5.67749, 4.811391, 23.409361], [5.66998, 4.74501, 31.40739], [5.673957, 4.701435, 39.456532], [2.824942, 1.95442, 23.39295], [2.83348, 1.90851, 31.40739], [2.840399, 1.868379, 39.441188], [2.824605, 2.905552, -0.040844], [5.671676, 4.7716, 27.405965], [5.672868, 4.726481, 35.42184], [5.679322, 4.675924, 43.52277], [2.834974, 1.928135, 27.40209], [2.836368, 1.889981, 35.42184], [2.838695, 1.836841, 43.45458], [2.855587, 4.676113, 25.455809], [2.856717, 4.631295, 33.465579], [2.858281, 4.592015, 41.524886], [5.663309, 1.854919, 25.445707], [5.66352, 1.803785, 33.46857], [5.666076, 1.759212, 41.520536], [2.797646, 4.93088, 21.380732], [2.813642, 4.857266, 29.354579], [2.816018, 4.821668, 37.378101], [2.843522, -0.903765, 45.440411], [5.677611, 2.017122, 29.349035], [0.009215, 1.976177, 37.37511], [0.012127, 1.90623, 45.413832]]}}, "run_times": ["r²SCAN relaxation of a strained layer in the DFT code, 4 runs (20 atoms): 49 to 98 s each on 16 vCPUs (Intel Xeon).", "r²SCAN bands and permittivity of a strained layer in the DFT code, 2 runs (20 atoms): 73 to 159 s each on 16 vCPUs (AMD EPYC, Intel Xeon).", "r²SCAN, HSE06, dielectric-dependent hybrid and spin–orbit levels of a strained layer in the DFT code, 2 runs (20 atoms): 131 to 266 s each on 16 vCPUs (AMD EPYC, Intel Xeon).", "r²SCAN relaxation of the superlattice (120 atoms): 237 s on 16 vCPUs (AMD EPYC)."]}